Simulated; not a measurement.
{"formula": "Sc5Ni2Ru", "space_group": "I4/mcm", "property": "electric field gradients and quadrupole couplings", "method": {"name": "r²SCAN", "program": "our DFT code", "known_error": "In our tests on 74 crystals, 83 quadrupole couplings of various elements lay typically 10% from the measured ones, and within 25% four times in five, though small ones can be far off."}, "notes": ["The gradients are for atoms at rest. Vzz is the tensor's principal value of largest size. A coupling is the size of eQVzz/h, for the isotope's tabulated quadrupole moment Q (Stone, IAEA, INDC(NDS)-0833, 2021). A site's number counts its element's sites in the structure's order.", "The gradient at Ni is less sure than the known error says. In our repeats of gradients over 0.3 × 10²¹ V/m² that passed our other checks, our DFT code's and VASP's sizes differed by over a quarter at 17 of 48 sites of Ni and 12 of 44 of Ir, against 4% of all others."], "caution": "Some of these results are doubtful; see the notes after them.", "structure": {"cell": {"a": 6.515, "c": 13.891}, "sites": [["Sc", "4c", 0, 0, 0], ["Sc", "16l", 0.1764, 0.6764, 0.1479], ["Ni", "8h", 0.3777, 0.8777, 0], ["Ru", "4a", 0, 0, 0.25]], "relaxed_in": "r²SCAN", "starting_structure": "a calculated one from the Alexandria database"}, "values": {"sites": {"Sc1": {"Vzz_1e21_V_per_m2": 1.37, "asymmetry": 0.0, "Vzz_axis": "along c", "isotope": "45Sc", "quadrupole_coupling_size_MHz": 7.27, "highest_NQR_line_MHz": 1.56}, "Sc2": {"Vzz_1e21_V_per_m2": 1.9, "asymmetry": 0.28, "Vzz_axis": "at 35° to its shortest bond (to Ni)", "isotope": "45Sc", "quadrupole_coupling_size_MHz": 10.1, "highest_NQR_line_MHz": 2.14}, "Ni": {"Vzz_1e21_V_per_m2": 3.93, "asymmetry": 0.35, "isotope": "61Ni", "quadrupole_coupling_size_MHz": 15.4, "highest_NQR_line_MHz": 7.85}, "Ru": {"Vzz_1e21_V_per_m2": -8.67, "asymmetry": 0.0, "isotope": "101Ru", "quadrupole_coupling_size_MHz": 96.5, "highest_NQR_line_MHz": 28.9}}}, "ground_state": {"method": "r²SCAN", "program": "our DFT code", "energy_above_hull_meV_per_atom": 17, "magnetic_order": "none"}, "notes_on_the_results": {"notes": ["At Ni and Ru, a coarser mesh of k-points may change the gradient by up to a quarter, or by 0.04 × 10²¹ V/m² where it is small."]}, "run_times": {"this_property": ["Our DFT code, r²SCAN single point with electric field gradients, 2 runs (16 atoms): 12 s (392 k-points) and 23 s (600 k-points) on 16 vCPUs (AMD EPYC)."]}}